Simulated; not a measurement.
{"formula": "Ti3O5(OH)2", "space_group": "C2/m", "property": "relaxed structure and ground state", "method": {"name": "r²SCAN", "program": "dft", "in_general": "The crystal is relaxed with density functional theory in a plane-wave PAW code, using r²SCAN, a meta-GGA functional, with spin. DFT starts from a learned potential's guess (PET-MAD or PET-OMat) where that lies near the starting structure, and from the starting structure too where the guess goes far. A few collinear magnetic orders are tried wherever a moment survives, and the relaxation keeps the starting symmetry unless such an order lowers it. All this is at 0 K, for perfectly ordered crystals, without zero-point energy, spin–orbit coupling, a Hubbard U or long-range dispersion forces."}, "values": {"volume_Å3_per_atom": 11.62, "density_g_per_cm3": 3.07, "formation_energy_eV_per_atom": -2.68, "cohesive_energy_eV_per_atom": 5.9, "band_gap_eV": 3.56, "least_direct_gap_eV": 3.61, "magnetic_order": "none"}, "structure": {"cell": {"a": 16.026, "b": 3.734, "c": 9.435, "beta": 98.8}, "sites": [["Ti", "4i", 0.1246, 0, 0.3473], ["Ti", "4i", 0.1746, 0, 0.0151], ["Ti", "4i", 0.2289, 0, 0.7154], ["O", "4i", 0.0161, 0, 0.3554], ["O", "4i", 0.0806, 0, 0.1145], ["O", "4i", 0.1347, 0, 0.8303], ["O", "4i", 0.1705, 0, 0.5436], ["O", "4i", 0.2394, 0, 0.2449], ["O", "4i", 0.2931, 0, 0.9555], ["O", "4i", 0.3456, 0, 0.6709], ["H", "4i", 0.02, 0, 0.1018], ["H", "4i", 0.0412, 0, 0.6973]], "relaxed_in": "r²SCAN", "starting_structure": "a calculated one from the Materials Project", "before_relaxation": {"space_group": "C2/m", "cell": {"a": 16.74, "b": 3.778, "c": 9.507, "beta": 100.28}, "sites": [["Ti", "4i", 0.1271, 0, 0.3397], ["Ti", "4i", 0.1771, 0, 0.007], ["Ti", "4i", 0.2311, 0, 0.7113], ["O", "4i", 0.0217, 0, 0.3448], ["O", "4i", 0.0868, 0, 0.1059], ["O", "4i", 0.1393, 0, 0.8204], ["O", "4i", 0.1746, 0, 0.5368], ["O", "4i", 0.2386, 0, 0.2476], ["O", "4i", 0.2925, 0, 0.9601], ["O", "4i", 0.3452, 0, 0.6755], ["H", "4i", 0.0282, 0, 0.0948], ["H", "4i", 0.037, 0, 0.6942]]}}, "notes_on_the_results": {"notes": ["Relaxed Ti₃O₅(OH)₂: space group C2/m, 24 atoms in the primitive cell, 11.62 Å³ per atom, 3.07 g/cm³", "Neighbours: Ti1 has 6 O (4 at 1.75 to 1.94 and 2 at 2.20 to 2.21 Å) [TiO₆ octahedron, uneven bonds, angles 74 to 105°]. Ti2 has 6 O at 1.76 to 2.26 Å [TiO₆ octahedron, uneven bonds, angles 78 to 107°]. Ti3 has 6 O (1 at 1.74, 4 at 1.96 to 1.99 and 1 at 2.34 Å) [TiO₆ octahedron, uneven bonds, angles 74 to 105°]. O1 has 1 H at 0.98 Å and 1 Ti at 1.75 Å. O2 has 1 H at 0.96 Å and 2 Ti at 1.89 and 2.20 Å (Ti–O–Ti 110°). O3 has 2 Ti at 1.76 and 1.99 Å (110° apart). O4 has 2 Ti at 1.74 and 1.89 Å (171° apart). O5 has 4 Ti (2 at 1.96, 1 at 2.21 and 1 at 2.26 Å, the nearest two 145° apart). O6 has 4 Ti (2 at 1.95, 1 at 2.06 and 1 at 2.34 Å). O7 has 3 Ti (2 at 1.94 and 1 at 1.98 Å). H1 has 1 O at 0.96 Å, and faces 1 O at 2.40 Å (O–H···O 130°). H2 has 1 O at 0.98 Å, and faces 1 O at 1.80 Å (O–H···O 167°). The shortest Ti–Ti distance is 3.08 Å.", "The strongest bonds, judged by their lengths, form layers, and the shortest contact between those is O–H at 1.80 Å. Between atoms other than H it is O–O at 2.76 Å.", "DFT ends in this structure both from the starting structure and from a learned potential's guess.", "Formation energy: −2.680 eV per atom, from ω-Ti (space group P6/mmm, lower in r²SCAN than its usual form), O₂ molecules and H₂ molecules.", "Magnetism: no moments survive from a start with parallel spins.", "Band gap (r²SCAN): 3.56 eV, indirect, from a point near k = (0.23, 0.17, 0.27) to the zone-boundary point k = (1, 0, 0). The least direct gap is 3.61 eV, at a point near k = (0.23, 0, 0.27). Here k is in the reciprocal axes of the conventional cell."]}, "run_times": {"this_calculation": ["r²SCAN single point, 2 runs (24 atoms, 36 k-points, spin-polarised): 10 s each on 4 vCPUs (AMD EPYC).", "r²SCAN relaxation, 4 runs (24 atoms): from 6 s (24 k-points, 5 steps) to 13 s (36 k-points, 11 steps) on 16 vCPUs (AMD EPYC), summing to 34 s.", "r²SCAN single point with band energies, 2 runs (24 atoms, 36 k-points): 7 s (bands at 39 k-points) and 14 s (bands at 89 k-points) on 16 vCPUs (AMD EPYC).", "Together these used 16 vCPU-minutes."]}}